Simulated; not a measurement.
{"formula": "CuSe", "space_group": "P6_3/mmc", "property": "relaxed structure and ground state", "method": {"name": "BEEF-vdW", "program": "VASP 6.6.1", "in_general": "The crystal is relaxed with density functional theory in VASP, a plane-wave PAW code, using BEEF-vdW, a nonlocal van der Waals functional that was trained on molecules, solids and surfaces, with spin. DFT starts from a learned potential's guess (PET-MAD or PET-OMat) where that lies near the starting structure, and from the starting structure too where the guess goes far. A few collinear magnetic orders are tried wherever a moment survives, and the relaxation keeps the starting symmetry unless such an order lowers it. All this is at 0 K, for perfectly ordered crystals, without zero-point energy, spin–orbit coupling or a Hubbard U. VASP gives the energies, forces and stresses, and our own optimiser moves the atoms and the cell, with the stress corrected for the finite cutoff."}, "values": {"volume_Å3_per_atom": 21.28, "density_g_per_cm3": 5.56, "formation_energy_eV_per_atom": -0.124, "band_gap_eV": 0.0, "magnetic_order": "none"}, "structure": {"cell": {"a": 4.075, "c": 17.751}, "sites": [["Cu", "2c", "1/3", "2/3", 0.25], ["Cu", "4f", "1/3", "2/3", 0.6065], ["Se", "2d", "1/3", "2/3", 0.75], ["Se", "4e", 0, 0, 0.0685]], "relaxed_in": "BEEF-vdW", "starting_structure": "a calculated one from the Materials Project", "before_relaxation": {"space_group": "P6_3/mmc", "cell": {"a": 4.021, "c": 17.485}, "sites": [["Cu", "2c", "1/3", "2/3", 0.25], ["Cu", "4f", "1/3", "2/3", 0.6077], ["Se", "2d", "1/3", "2/3", 0.75], ["Se", "4e", 0, 0, 0.0695]]}}, "notes_on_the_results": {"notes": ["Relaxed CuSe: space group P6_3/mmc, 12 atoms in the primitive cell, 21.28 Å³ per atom, 5.56 g/cm³", "Neighbours: Cu1 has 3 Se at 2.35 Å [CuSe₃ trigonal plane]. Cu2 has 4 Se (3 at 2.45 and 1 at 2.55 Å) [CuSe₄ tetrahedron, angles 106 to 113°]. Se1 has 5 Cu (3 at 2.35 and 2 at 2.55 Å). Se2 has 1 Se at 2.43 Å and 3 Cu at 2.45 Å. The shortest Cu–Cu distance is 3.47 Å.", "Formation energy: −0.124 eV per atom, from fcc Cu (space group Fm-3m) and trigonal Se (space group P3_121).", "Magnetism: no moments. No lower state came from starting with parallel spins.", "Band gap (BEEF-vdW): none, so it is a metal. The density of states at the Fermi level, averaged over about 0.1 eV, is 0.33 per eV per atom."]}, "run_times": {"this_calculation": ["VASP, BEEF-vdW single point, 4 runs (12 atoms): from 42 s (25 k-points, spin-polarised, light settings) to 2.3 min (128 k-points, spin-polarised, light settings) on 16 vCPUs, summing to 6.3 min.", "The learned potential PET-OMat, finite-difference Hessian to precondition DFT's relaxation (12 atoms): 11 s on 4 vCPUs (Intel Xeon).", "VASP, BEEF-vdW relaxation (12 atoms, 128 k-points, 4 steps): 6.2 min on 16 vCPUs (AMD EPYC).", "VASP, BEEF-vdW single point with band energies (12 atoms, 300 k-points, bands at 66 k-points): 3.2 min on 16 vCPUs (Intel Xeon).", "Together these used 4.2 vCPU-hours."]}}